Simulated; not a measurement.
{"formula": "Ba2TiS4", "space_group": "Pnma", "property": "point defect", "of": {"defect": "F on S's site", "site": ["S", "4c", 0.1927, 0.25, 0.4009]}, "method": {"name": "HSE06 supercell at one k-point, with the atoms held where r²SCAN+rVV10 left them after a search in PBEsol, and corrected for its size", "program": "VASP 6.6.1, with our DFT code for the band gap and the permittivities, and pydefect 0.10.1 for the correction"}, "notes": ["Charges from +1 to −1 were calculated, in a supercell of 56 atoms whose images lie 11.4 Å apart. There, at one mean-value k-point, away from Γ, VASP relaxed 13 defect structures with PBEsol, and then, with r²SCAN+rVV10, the best at each charge that the defect held. A relaxation stops, often at its first step in the second functional, once it is predicted to gain under 4 meV more in the first or 8 meV in the second, and that gain is counted. One that runs out of steps may have up to 50 meV left. The size correction (after Kumagai and Oba) uses a static permittivity of 12 to 20 by axis. Of three sites it is on the one that is lowest at a charge of +1, by 0.03 and 0.20 eV in PBEsol. Its other charges were started only there, and on another site its levels may differ.", "Only the nearest neighbours are listed, so longer bonds may be left out.", "The remaining notes are on the crystal's structure and ground state.", "The gap in r²SCAN+rVV10 is typically 20 to 30% too narrow, by our tests."], "caution": "Some of these results are doubtful; see the notes after them.", "structure": {"cell": {"a": 9.083, "b": 6.815, "c": 12.329}, "sites": [["Ba", "4c", 0.0246, 0.25, 0.1734], ["Ba", "4c", 0.367, 0.25, 0.9168], ["Ti", "4c", 0.2721, 0.25, 0.5737], ["S", "4c", 0.0187, 0.25, 0.9067], ["S", "4c", 0.1927, 0.25, 0.4009], ["S", "8d", 0.1672, 0.5096, 0.6503]], "relaxed_in": "r²SCAN+rVV10", "starting_structure": "a measured one from the Crystallography Open Database"}, "values": {"host_band_gap_eV": 2.96, "stable_charges": [1, 0], "further_charges_may_be_stable": true, "transition_levels": [{"charges": "+1/0", "above_valence_band_eV": 2.49, "below_conduction_band_eV": 0.47}]}, "ground_state": {"method": "r²SCAN+rVV10", "program": "our DFT code", "energy_above_hull_meV_per_atom": 0, "magnetic_order": "none"}, "notes_on_the_results": {"notes": ["VASP then ran HSE06 on two of the defect's structures and on the perfect cell, with the atoms held. Those are the states that were stable in r²SCAN or might become so, and the hybrid hasn't tested any other charge. The valence-band top is the perfect cell's highest level, moved by r²SCAN's step from its k-point to the true top, and the gap of 3.0 eV is HSE06's by our DFT code.", "As the Fermi level rises through the gap, the defect's charge goes from +1 to 0. (+1/0) lies 2.49 eV above the valence-band top and 0.47 eV below the conduction-band bottom. No negative state was found to be stable in the gap (but no starting structure put a second electron into the first one's distortion).", "Counting from the valence-band top, the study from r²SCAN+rVV10's energies, in the same gap, has (+1/0) at 2.40 eV. That study's energy at a charge of 0 isn't plain r²SCAN's, whose self-interaction tends to spread a carrier. The trapped electron's energy is taken from its orbital, as calculated in the same structure without that carrier.", "At a charge of +1, it has 1 Ti at 1.88 Å and 1 Ba at 2.71 Å, where S had 1 Ti at 2.25 Å and 2 Ba at 3.15 to 3.19 Å (of which 1 Ba is now 3.54 Å away), and lies 0.5 Å off the site. At a charge of 0, with one unpaired electron and 91% of the atoms' spin on one Ti, it has 1 Ti at 1.94 Å and 2 Ba at 2.73 to 3.26 Å, where S had 1 Ti at 2.25 Å and 2 Ba at 3.15 to 3.19 Å, and lies 0.4 Å off the site.", "With self-interaction taken out, the study in r²SCAN traps an electron 0.56 eV from the conduction-band bottom, at a charge of 0. Methods can differ by half an eV or more on such a carrier, even on one structure.", "HSE06 often makes so wide a gap too narrow, by a few tenths of an eV or, in the widest, by over 2 eV, so levels may lie further from one edge or both than is given, and one just inside the true gap may be missed.", "The remaining notes are on the crystal's structure and ground state.", "Learned potentials relaxed some other structures of this formula and put them higher, and DFT didn't calculate them, so one may still be lower."], "on_the_method": {"known_error": "Twenty donors' levels were 0.13 eV from measured ones on average, but the eight deeper than 0.1 eV were 0.3 off and the worst 1.2."}}, "run_times": {"this_property": ["Our DFT code, r²SCAN single point (28 atoms, 18 k-points): 20 s on 4 vCPUs (AMD EPYC).", "Our DFT code, r²SCAN single point (28 atoms, 48 k-points): 13 s on 16 vCPUs (AMD EPYC).", "Our DFT code, r²SCAN single point with band energies, 2 runs (28 atoms, 18 k-points): 13 s (bands at 19 k-points) and 23 s (bands at 44 k-points) on 16 vCPUs (AMD EPYC).", "Our DFT code, HSE06 single point with band energies (28 atoms, 18 k-points, bands at 1 k-point): 3.7 min on 32 vCPUs (AMD EPYC).", "Our DFT code, r²SCAN single point with band energies (28 atoms, 32 k-points, bands at 4 k-points): 14 s on 16 vCPUs (AMD EPYC).", "Our DFT code, r²SCAN DFPT Γ-point phonons, permittivity and Born charges with their ground state (28 atoms, 24 k-points, further k-points of its own for the field's response): 1.8 min on 16 vCPUs (AMD EPYC).", "pydefect, finite-size charge corrections, 16 runs: 2 to 3 s each on 4 vCPUs (Intel Xeon), summing to 36 s.", "Its runs, timed or not, include those on the perfect crystal, and the semilocal search for the defect's structures."]}}